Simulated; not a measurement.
{"formula": "ZnBeTe2", "space_group": "Pmn2_1", "property": "surface energy and band edges", "of": {"face": "(0 1 0)", "terminations": ["Te, with Zn at 0.08 Å beneath it as cut", "BeTe, with BeTe at 1.05 Å beneath it as cut"]}, "method": {"name": "r²SCAN+rVV10 on a slab, with HSE06 for the band edges that are marked so", "program": "dft", "known_error": "In our tests on ten faces, ionisation energies were on average 0.4 eV off in HSE06 and 0.8 in r²SCAN, and up to 1.1 and 1.7 too low (MgO), and seven faces' affinities 0.3 and 0.4 eV off on average, and up to 0.9 and 1.2; the surface energy is untested."}, "notes": ["The cut breaks 3.6 Be–Te (2.43 Å) and 3.6 Zn–Te (2.63 Å) bonds per nm², for the two new faces together.", "The slab's two sides differ, so its energy and stress are their means, and any pair of numbers is in the order of the terminations.", "The slab is bare and stoichiometric. A learned potential (PET-OMat) chose its cut and starting positions, from which r²SCAN+rVV10 relaxed it, with its middle held. A reconstruction may have been missed.", "The remaining notes are on the crystal's structure and ground state.", "The gap in r²SCAN+rVV10 is typically 20 to 30% too narrow, by our tests.", "With spin–orbit coupling a gap in r²SCAN+rVV10 is usually too narrow, so it needn't be nearer the real one than the gap without."], "structure": {"cell": {"a": 4.121, "b": 7.19, "c": 6.796}, "sites": [["Zn", "2a", 0, 0.0901, 0], ["Be", "2a", 0, 0.4222, 0.4972], ["Te", "2a", 0, 0.1013, 0.3837], ["Te", "2a", 0, 0.4316, 0.8623]], "relaxed_in": "r²SCAN+rVV10", "starting_structure": "a calculated one from the Alexandria database", "slab": {"atoms": 24, "thickness_A": 21.6, "surface_cell": {"a": 4.12, "b": 6.8, "gamma": 90.0}}}, "values": {"mean_surface_energy_J_per_m2": 0.46, "ionisation_energy_eV": [5.14, 5.29], "electron_affinity_eV": [3.03, 3.18], "ionisation_energy_hse06_eV": [5.37, 5.53], "electron_affinity_hse06_eV": [2.8, 2.96], "mean_tensile_surface_stress_averaged_over_directions_N_per_m": 0.2, "outer_atoms_move_out_from_slab_middle_A": [{"Te": 0.24}, {"Te": 0.09, "Be": -0.57}]}, "ground_state": {"method": "r²SCAN+rVV10", "program": "dft", "energy_above_hull_meV_per_atom": 24, "magnetic_order": "none"}, "notes_on_the_results": {"notes": ["The values leave out spin–orbit coupling, which takes the crystal's gap from 2.11 to 1.86 eV, and can move both band edges."]}, "run_times": {"this_property": ["The learned potential PET-OMat, first guess at the structure, which DFT may not use (8 atoms): 8 s on 4 vCPUs (AMD EPYC).", "The learned potential PET-OMat, screening and relaxations of candidate slabs, 3 runs (at most 128 atoms): from 31 s (1 face) to 2.7 min (13 faces) on 16 vCPUs (AMD EPYC), summing to 3.9 min.", "r²SCAN+rVV10 relaxation in a fixed cell, 6 runs (cell with vacuum): from 12 s (16 atoms, 12 k-points, 4 steps) to 32 s (40 atoms, 9 k-points, 4 steps) on 16 vCPUs, summing to 2.2 min.", "r²SCAN+rVV10 single point, 9 runs: from 9 s (8 atoms, 54 k-points) to 39 s (24 atoms, 9 k-points, cell with vacuum) on 4 vCPUs (AMD EPYC), summing to 3.2 min.", "r²SCAN+rVV10 single point, 4 runs (cell with vacuum): from 11 s (24 atoms, 15 k-points) to 22 s (40 atoms, 9 k-points) on 16 vCPUs (AMD EPYC), summing to 63 s.", "r²SCAN+rVV10 single point with band energies, 3 runs (cell with vacuum): from 26 s (24 atoms, 15 k-points, bands at 26 k-points) to 49 s (40 atoms, 9 k-points, bands at 16 k-points) on 16 vCPUs (AMD EPYC), summing to 2.0 min.", "r²SCAN+rVV10 single point with band energies, 2 runs (8 atoms, bands at 1 k-point): 8 s (45 k-points) and 9 s (54 k-points) on 4 vCPUs (AMD EPYC).", "HSE06 single point with band energies (8 atoms, 54 k-points, bands at 3 k-points): 20 s on 16 vCPUs (AMD EPYC).", "HSE06 single point, 3 runs (cell with vacuum): from 19 s (16 atoms, 6 k-points) to 39 s (24 atoms, 4 k-points) on 16 vCPUs (AMD EPYC), summing to 85 s.", "Together these used 3.1 vCPU-hours.", "These runs were for 3 cuts of its faces together."]}}